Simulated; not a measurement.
{"formula": "MnPSe3", "space_group": "R-3", "property": "magnetocrystalline anisotropy and orbital moments", "method": {"name": "r²SCAN with spin–orbit coupling, in the projected form, by second variation", "program": "dft", "known_error": "On insulators with first-row d³ or high-spin d⁵ ions in our tests, it missed the measured anisotropy by up to 0.35 meV per magnetic atom. On eight of those in the DFT code, second variation missed by up to 0.13 meV, which was half of that crystal's measured value, and gave the wrong sign for one with a tiny anisotropy. r²SCAN has no unique form for spins that can tilt. On 60 random magnets with small cells, in the DFT code but with older PAW data and coarser k-meshes, the spin–orbit part in its multicollinear form, which we trust less, differed from the projected form's by a median of 21%, and had the other sign for 6. In the projected form, second variation came within 10% of self-consistent runs for 56 of the 58 of those that had both."}, "notes": ["The anisotropy is for 0 K, and includes the dipolar energy. We haven't tested the orbital moments against measurements.", "The remaining notes are on the crystal's structure and ground state.", "Without a U, the gap in r²SCAN+rVV10 of a compound with moments on an open d shell can be several times too narrow.", "r²SCAN+rVV10 can choose the wrong magnetic order, or give one to a crystal that really has none."], "caution": "Some of these results are doubtful; see the notes after them.", "values": {"anisotropy_constant_MJ_per_m3": -0.35, "anisotropy_energy_meV_per_magnetic_atom": -0.25, "easy_plane_at_right_angles_to": "c", "direction_is_clear_of_the_known_error": false, "orbital_moments_μB": {"spins along c": {"Mn": 0.01}, "spins along a": {"Mn": 0.015}}}, "structure": {"cell": {"a": 6.354, "c": 20.072}, "sites": [["Mn", "6c", 0, 0, 0.1675], ["P", "6c", 0, 0, 0.4446], ["Se", "18f", -0.0009, 0.3351, 0.2512]], "relaxed_in": "r²SCAN+rVV10", "starting_structure": "a calculated one from the Materials Project"}, "ground_state": {"method": "r²SCAN+rVV10", "program": "dft", "energy_above_hull_meV_per_atom": 0, "magnetic_order": "antiferromagnetic"}, "notes_on_the_results": {"notes": ["In the calculated order, spins are opposed in all of the Mn–Mn pairs at 3.67 Å. The real crystal's pattern can be another.", "Spin–orbit coupling is added to the collinear state by second variation. In r²SCAN the spin moments within atomic spheres are Mn ±4.39 μB. Without spin–orbit coupling, and on a rough k-mesh, the gap is about 1.7 eV.", "The spins come out lying in the plane at right angles to c. Along c they cost 0.254 meV per magnetic atom more, so K = −0.348 MJ/m³. In our tests on insulators semilocal functionals have missed by as much as this K, so which direction is easiest is in some doubt.", "In meV per magnetic atom, the energy along a less that along c is made of −0.292 from spin–orbit coupling in second variation and +0.038 from the dipolar fields between the atoms (without a sample's shape). Half the change in each element's spin–orbit energy is Mn −0.145, P −0.003, Se −0.142. That splits what two elements cause together equally between them, and would add up to the first part if second order were exact.", "Orbital moments are means over a site's atoms, projected on orthogonalised (Löwdin) atomic orbitals, in second variation, and positive where parallel to the atom's spin.", "The dipolar part is summed over the spin density of the run without spin–orbit coupling. It leaves out each atom's field on itself, taking an atom to be all the points that lie nearest to it. With touching spheres as the atoms, it would be +0.037 meV per magnetic atom, in place of +0.038.", "In its projected form, r²SCAN sees the spin density only along the direction that is being tested, so a tilt of the spins away from that direction has no exchange field.", "The finest k-mesh has 400 points, with a smearing of 0.05 eV. The directions are compared by their free energies at that smearing. The PAW data and the cutoff, of 528 eV, are the defaults of the DFT code."]}, "run_times": {"this_property": ["r²SCAN single point (10 atoms, 50 k-points, spin-polarised): 12 s on 4 vCPUs (Intel Xeon).", "NumPy and SciPy, dipolar sum over the spin density: 6 s on 4 vCPUs (Intel Xeon).", "r²SCAN single point with force-theorem magnetic anisotropy, continued from the converged state, 2 runs (10 atoms, 50 k-points, spin-polarised): 25 s and 99 s (400-point k-mesh for the non-self-consistent bands) on 4 vCPUs (Intel Xeon).", "Together these used 9.5 vCPU-minutes."]}}